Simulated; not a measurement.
{"formula": "C6H6CdN4O4", "space_group": "P-1", "property": "band gap", "method": {"name": "HSE06, without phonons or spin–orbit coupling, but for the values that name the coupling", "program": "dft", "known_error": "In our tests on 150 semiconductors to which it gave 1 to 4 eV, HSE06 missed the measured gap by 0.3 eV on average, and was up to about 1 eV too narrow in ionic ones."}, "notes": ["HSE06's band edges were sought on its k-mesh, at points where the ground state's bands lie at or near their edges, and where its own levels pointed to a narrower gap. So a place that symmetry doesn't fix is usually taken from those bands, and is only rough.", "Coordinates of k are in the reciprocal axes of the conventional cell.", "The remaining notes are on the crystal's structure and ground state.", "r²SCAN makes azides too stable beside N₂. So an azide can seem stable though the real one would release energy by giving off N₂."], "caution": "The crystal's structure or ground state is in some doubt; see the notes after the results.", "values": {"band_gap_eV": 3.58, "gap_type": "indirect", "valence_top_at": "near k = (−0.3, 0.15, 0.43)", "conduction_bottom_at": "zone-boundary point k = (0.5, −0.5, 0)", "least_direct_gap_eV": 3.62, "least_direct_gap_at": "near k = (−0.33, 0.33, 0.08)", "band_gap_with_spin_orbit_eV": 3.57}, "structure": {"cell": {"a": 6.56, "b": 7.798, "c": 9.325, "alpha": 98.6, "beta": 99.16, "gamma": 106.94}, "sites": [["Cd", "1a", 0, 0, 0], ["Cd", "1c", 0, 0.5, 0], ["C", "2i", 0.1487, 0.3312, 0.2794], ["C", "2i", 0.1889, 0.2664, 0.5365], ["C", "2i", 0.2077, 0.3937, 0.4453], ["C", "2i", 0.2285, 0.3232, 0.6881], ["C", "2i", 0.2759, 0.5789, 0.512], ["C", "2i", 0.3111, 0.6313, 0.664], ["O", "2i", 0.0484, 0.1626, 0.2309], ["O", "2i", 0.2007, 0.4517, 0.2039], ["O", "2i", 0.3108, 0.5549, 0.8939], ["O", "2i", 0.3598, 0.1327, 0.988], ["N", "2i", 0.1185, 0.7968, 0.1213], ["N", "2i", 0.2917, 0.8626, 0.2057], ["N", "2i", 0.2828, 0.5035, 0.7492], ["N", "2i", 0.4596, 0.9285, 0.2864], ["H", "2i", 0.145, 0.1221, 0.4886], ["H", "2i", 0.2174, 0.234, 0.7665], ["H", "2i", 0.2997, 0.6833, 0.4459], ["H", "2i", 0.3589, 0.7719, 0.7231], ["H", "2i", 0.4022, 0.0816, 0.9007], ["H", "2i", 0.4697, 0.2549, 0.0296]], "relaxed_in": "r²SCAN+rVV10", "starting_structure": "a measured one from the Crystallography Open Database"}, "ground_state": {"method": "r²SCAN+rVV10", "program": "dft", "energy_above_hull_meV_per_atom": 327, "band_gap_eV": 2.71, "magnetic_order": "none"}, "notes_on_the_results": {"notes": ["The gap with spin–orbit coupling is HSE06's, less the 0.01 eV that the coupling takes from the gap in r²SCAN on this structure.", "The remaining notes are on the crystal's structure and ground state.", "The crystal's relaxation moved far from the starting structure."]}, "run_times": {"this_property": ["HSE06 single point with band energies (42 atoms, 24 k-points, bands at 6 k-points): 38 s on 32 vCPUs (AMD EPYC).", "r²SCAN single point, 2 runs (42 atoms): 11 s (24 k-points) and 20 s (96 k-points) on 16 vCPUs (AMD EPYC).", "r²SCAN single point with band energies, 3 runs (42 atoms, 24 k-points): from 12 s (bands at 30 k-points) to 23 s (bands at 118 k-points) on 16 vCPUs (AMD EPYC), summing to 52 s.", "r²SCAN+SOC single point with band energies (42 atoms, 24 k-points, with a search for the band edges over many further k-points): 33 s on 16 vCPUs (AMD EPYC).", "Together these used 51 vCPU-minutes.", "Of these, the runs added for a study of the band edges with spin–orbit coupling (methods run: r²SCAN, r²SCAN+SOC) used 31 vCPU-minutes.", "A calculation may also rest on runs that weren't added for it."]}}